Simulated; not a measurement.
{"material": "NiAl(110) on Ti-ended Ti₂GaC(0001) (211 MAX structure)", "family": "metal films on conducting carbides and nitrides", "design": {"metal": "NiAl(110)", "substrate": "Ti2GaC(0001):Ti"}, "interface": "NiAl(110) on Ti-ended Ti₂GaC(0001) (211 MAX structure)", "metal_structure": "caesium chloride", "model": "A clean film on a clean face, at 0 K. It is strained to a common cell with at least six of its atoms to a layer, and never to a smaller one or a multiple of that, even where the two lattices match, so it usually meets the face at many different sites. The work of adhesion is the work to part them, or twice the metal's surface energy if that is less. The contact angle follows from it by the Young–Dupré equation.", "method": "r²SCAN+rVV10 with PAW at 450 eV, in the DFT code. The learned potential PET-MAD searched for the face's reconstruction and the film's placing, and DFT relaxed the lowest that it found, with the ceramic's lower half held and the film's outer layers rigid. There is no dipole correction. Each material's crystal and surface energy, and an insulator's band edges, were calculated once beforehand, and aren't among this design's timed runs.", "check_against_measurements": {"summary": "The work of adhesion was compared with published wetting, mostly read at second hand (Samsonov 1980, Xiao 1996, Nicholas 1998, Frage 2002, and others). Nearly all is of liquid drops, whose works were divided by 0.78, the median ratio of the liquids' measured tensions to the calculated surface energies. Only six pairs on these crystals were scored, too few for a verdict. Changes between Ag, Cu, Co and Ni on TiN were 0.89 J/m² off, against 1.68 for predicting none. The one change of substrate was 2.7 J/m² off, against a single doubtful angle for Co on ZrN, so the least change is supported only for a change of metal. On TiN and TiC, Ag, Cu, Co and Sn came out 0.5 to 1.2 J/m² too high. Pairs that reacted in the laboratory or were disputed were left out, though some are allowed here, such as Co on TiC. The angle was not scored, and the height is unchecked. Those six are all on the rock salt structure. Two that were found later, Cu on Mo₂C and Ag on Ti₂SnC, were missed by 0.1 and 0.2 J/m². The second was calculated to wet fully, so its value is just twice silver's surface energy. The other structures are unchecked, as are films of Sb, Bi and compounds.", "properties": {"work of adhesion": {"bar": "missed, with an error in a change of 1.30 J/m² where at most 0.45 was allowed, on 4 independent changes where 8 were needed", "least_change_taken_as_resolved": "1.5 J/m²"}}}, "warnings": ["This face's ending names its highest atoms, or an ionic crystal's highest cation, which needn't make up its whole outer plane.", "The film is perfectly ordered, and none of its elements is let gather at a face. Its contact angle is only formal."], "work_of_adhesion_J_per_m2": 4.0, "work_to_part_J_per_m2": 4.19, "work_to_part_before_sides_relax_J_per_m2": 4.55, "work_to_part_by_PET_MAD_J_per_m2": 3.73, "given_back_as_sides_relax_J_per_m2": {"film": 0.33, "ceramic": 0.03}, "contact_angle_degrees": 0, "metal_surface_energy_J_per_m2": 2.0, "ceramic_surface_energy_mean_of_both_faces_J_per_m2": 2.48, "first_layer_above_highest_ceramic_atom_angstrom": 2.27, "first_layer_to_nearest_ceramic_atom": {"Al–Ti": {"least_angstrom": 2.66, "mean_angstrom": 2.72, "film_atoms": 8, "film_atoms_near_the_least": 8, "near_means_within_angstrom": 0.35}, "Al–C": {"least_angstrom": 3.49, "mean_angstrom": 3.72, "film_atoms": 8, "film_atoms_near_the_least": 7, "near_means_within_angstrom": 0.35}, "Al–Ga": {"least_angstrom": 6.95, "mean_angstrom": 6.99, "film_atoms": 8, "film_atoms_near_the_least": 8, "near_means_within_angstrom": 0.35}, "Ni–Ti": {"least_angstrom": 2.45, "mean_angstrom": 2.58, "film_atoms": 8, "film_atoms_near_the_least": 8, "near_means_within_angstrom": 0.35}, "Ni–C": {"least_angstrom": 3.4, "mean_angstrom": 3.59, "film_atoms": 8, "film_atoms_near_the_least": 7, "near_means_within_angstrom": 0.35}, "Ni–Ga": {"least_angstrom": 6.81, "mean_angstrom": 6.86, "film_atoms": 8, "film_atoms_near_the_least": 8, "near_means_within_angstrom": 0.35}}, "in_the_top_angstrom_of_a_cell_of_the_bare_face": "1 Ti", "area_angstrom2": 89.3, "film_principal_strains": [0.0152, -0.048], "angle_as_laid_between_film_shortest_in_plane_bond_and_face_shortest_repeat_degrees": 7.6, "k_mesh": [3, 3, 1], "crystals": ["Ti₂GaC is indexed in P63/mmc, with a = 3.061 Å, c = 13.313 Å, as DFT relaxed it. It started from the Materials Project's entry mp-12537, which PET-MAD relaxed first.", "NiAl is indexed in Pm-3m, with a = 2.857 Å, as DFT relaxed it. It started from the Crystallography Open Database's entry 9008802, which PET-MAD relaxed first."], "structure_relaxed_by_PET_MAD": {"cell_angstrom": [[6.122, 5.302, 0.0], [-7.653, 7.953, 0.0], [0.0, 0.0, 30.625]], "elements": ["Ti", "Ti", "Ti", "Ti", "Ti", "Ti", "Ti", "Ti", "Ti", "Ti", "Ti", "C", "C", "C", "C", "C", "C", "C", "C", "C", "C", "C", "Ti", "Ti", "Ti", "Ti", "Ti", "Ti", "Ti", "Ti", "Ti", "Ti", "Ti", "Ga", "Ga", "Ga", "Ga", "Ga", "Ga", "Ga", "Ga", "Ga", "Ga", "Ga", "Ti", "Ti", "Ti", "Ti", "Ti", "Ti", "Ti", "Ti", "Ti", "Ti", "Ti", "C", "C", "C", "C", "C", "C", "C", "C", "C", "C", "C", "Ti", "Ti", "Ti", "Ti", "Ti", "Ti", "Ti", "Ti", "Ti", "Ti", "Ti", "Ga", "Ga", "Ga", "Ga", "Ga", "Ga", "Ga", "Ga", "Ga", "Ga", "Ga", "Al", "Al", "Al", "Al", "Al", "Al", "Al", "Al", "Ni", "Ni", "Ni", "Ni", "Ni", "Ni", "Ni", "Ni", "Al", "Al", "Al", "Al", "Al", "Al", "Al", "Al", "Ni", "Ni", "Ni", "Ni", "Ni", "Ni", "Ni", "Ni", "Al", "Al", "Al", "Al", "Al", "Al", "Al", "Al", "Ni", "Ni", "Ni", "Ni", "Ni", "Ni", "Ni", "Ni", "Al", "Al", "Al", "Al", "Al", "Al", "Al", "Al", "Ni", "Ni", "Ni", "Ni", "Ni", "Ni", "Ni", "Ni"], "positions_angstrom": [[-3.064, 7.088, 16.673], [-1.503, 9.749, 16.589], [-1.536, 4.396, 16.624], [0.061, 7.043, 16.59], [1.467, 9.698, 16.577], [-0.029, 1.8, 16.565], [1.577, 4.36, 16.57], [3.032, 7.042, 16.596], [-6.196, 7.11, 16.574], [-4.583, 9.72, 16.599], [4.596, 4.422, 16.606], [-4.593, 7.949, 15.49], [-3.053, 10.606, 15.447], [-3.075, 5.305, 15.517], [-1.523, 7.945, 15.51], [-0.014, 10.624, 15.44], [-1.558, 2.651, 15.446], [0.005, 5.27, 15.483], [1.525, 7.948, 15.438], [6.099, 5.32, 15.428], [1.535, 2.633, 15.433], [3.064, 5.287, 15.428], [-4.585, 6.194, 14.332], [-3.05, 8.82, 14.332], [-3.072, 3.547, 14.319], [-1.536, 6.182, 14.355], [-0.015, 8.827, 14.307], [4.575, 6.194, 14.295], [-0.01, 3.53, 14.302], [1.516, 6.17, 14.302], [-1.54, 11.494, 14.291], [-6.115, 8.831, 14.299], [3.067, 3.521, 14.289], [-3.051, 7.064, 12.136], [-1.541, 9.714, 12.121], [-1.541, 4.441, 12.129], [-0.023, 7.06, 12.127], [1.525, 9.736, 12.124], [-0.0, 1.768, 12.114], [1.525, 4.415, 12.115], [3.043, 7.083, 12.118], [-6.108, 7.064, 12.117], [-4.574, 9.702, 12.12], [4.586, 4.424, 12.111], [-4.592, 6.186, 9.931], [-3.061, 8.837, 9.931], [-3.061, 3.535, 9.931], [-1.531, 6.186, 9.931], [0.0, 8.837, 9.931], [4.592, 6.186, 9.931], [-0.0, 3.535, 9.931], [1.531, 6.186, 9.931], [-1.531, 11.488, 9.931], [-6.122, 8.837, 9.931], [3.061, 3.535, 9.931], [-4.592, 7.953, 8.8], [-3.061, 10.604, 8.8], [-3.061, 5.302, 8.8], [-1.53, 7.953, 8.8], [0.0, 10.604, 8.8], [-1.53, 2.651, 8.8], [0.0, 5.302, 8.8], [1.531, 7.953, 8.8], [0.0, 0.0, 8.8], [1.531, 2.651, 8.8], [3.061, 5.302, 8.8], [-3.061, 7.07, 7.637], [-1.53, 9.721, 7.637], [-1.53, 4.419, 7.637], [0.0, 7.07, 7.637], [1.531, 9.721, 7.637], [0.0, 1.768, 7.637], [1.531, 4.419, 7.637], [3.062, 7.07, 7.637], [-6.122, 7.07, 7.637], [-4.591, 9.721, 7.637], [4.592, 4.419, 7.637], [-4.593, 6.186, 5.5], [-3.062, 8.837, 5.5], [-3.062, 3.535, 5.5], [-1.532, 6.186, 5.5], [-0.001, 8.837, 5.5], [4.591, 6.186, 5.5], [-0.001, 3.535, 5.5], [1.53, 6.186, 5.5], [-1.532, 11.488, 5.5], [-6.123, 8.837, 5.5], [3.06, 3.535, 5.5], [-1.455, 13.795, 18.978], [1.613, 16.576, 18.93], [-3.288, 15.898, 18.955], [-0.292, 18.644, 19.023], [-5.128, 17.862, 19.054], [-2.305, 20.583, 19.109], [-7.109, 19.755, 19.093], [-4.248, 22.464, 18.98], [0.948, 14.145, 18.935], [-1.932, 11.456, 18.854], [-0.845, 16.246, 18.869], [-3.938, 13.606, 18.84], [-2.686, 18.283, 19.022], [-5.875, 15.64, 18.89], [-4.721, 20.148, 19.162], [-7.728, 17.493, 18.84], [0.083, 15.218, 21.002], [-2.971, 12.555, 20.969], [-1.796, 17.196, 21.031], [-4.87, 14.562, 20.99], [-3.711, 19.18, 21.106], [-6.793, 16.547, 21.026], [-5.682, 21.193, 21.08], [-8.712, 18.51, 21.008], [-0.497, 12.886, 21.067], [2.562, 15.556, 21.04], [-2.386, 14.879, 21.042], [0.678, 17.533, 21.038], [-4.278, 16.851, 21.078], [-1.237, 19.532, 21.086], [-6.194, 18.84, 21.108], [-3.2, 21.528, 21.1], [-1.435, 13.887, 23.104], [1.626, 16.538, 23.104], [-3.349, 15.876, 23.104], [-0.287, 18.526, 23.104], [-5.262, 17.864, 23.104], [-2.201, 20.515, 23.104], [-7.175, 19.852, 23.104], [-4.114, 22.503, 23.104], [1.052, 14.219, 23.104], [-2.009, 11.568, 23.104], [-0.861, 16.207, 23.104], [-3.923, 13.556, 23.104], [-2.775, 18.195, 23.104], [-5.836, 15.544, 23.104], [-4.688, 20.184, 23.104], [-7.749, 17.532, 23.104], [0.095, 15.213, 25.124], [-2.966, 12.562, 25.124], [-1.818, 17.201, 25.124], [-4.879, 14.55, 25.124], [-3.731, 19.189, 25.124], [-6.792, 16.538, 25.124], [-5.644, 21.178, 25.124], [-8.706, 18.527, 25.124], [-0.479, 12.893, 25.124], [2.582, 15.544, 25.124], [-2.392, 14.881, 25.124], [0.669, 17.532, 25.124], [-4.305, 16.87, 25.124], [-1.244, 19.521, 25.124], [-6.218, 18.858, 25.124], [-3.157, 21.509, 25.124]]}, "structure_relaxed_by_DFT": {"cell_angstrom": [[6.122, 5.302, 0.0], [-7.653, 7.953, 0.0], [0.0, 0.0, 30.625]], "elements": ["Ti", "Ti", "Ti", "Ti", "Ti", "Ti", "Ti", "Ti", "Ti", "Ti", "Ti", "C", "C", "C", "C", "C", "C", "C", "C", "C", "C", "C", "Ti", "Ti", "Ti", "Ti", "Ti", "Ti", "Ti", "Ti", "Ti", "Ti", "Ti", "Ga", "Ga", "Ga", "Ga", "Ga", "Ga", "Ga", "Ga", "Ga", "Ga", "Ga", "Ti", "Ti", "Ti", "Ti", "Ti", "Ti", "Ti", "Ti", "Ti", "Ti", "Ti", "C", "C", "C", "C", "C", "C", "C", "C", "C", "C", "C", "Ti", "Ti", "Ti", "Ti", "Ti", "Ti", "Ti", "Ti", "Ti", "Ti", "Ti", "Ga", "Ga", "Ga", "Ga", "Ga", "Ga", "Ga", "Ga", "Ga", "Ga", "Ga", "Al", "Al", "Al", "Al", "Al", "Al", "Al", "Al", "Ni", "Ni", "Ni", "Ni", "Ni", "Ni", "Ni", "Ni", "Al", "Al", "Al", "Al", "Al", "Al", "Al", "Al", "Ni", "Ni", "Ni", "Ni", "Ni", "Ni", "Ni", "Ni", "Al", "Al", "Al", "Al", "Al", "Al", "Al", "Al", "Ni", "Ni", "Ni", "Ni", "Ni", "Ni", "Ni", "Ni", "Al", "Al", "Al", "Al", "Al", "Al", "Al", "Al", "Ni", "Ni", "Ni", "Ni", "Ni", "Ni", "Ni", "Ni"], "positions_angstrom": [[-3.05, 7.097, 16.666], [-1.496, 9.76, 16.592], [-1.523, 4.4, 16.635], [0.066, 7.062, 16.588], [1.474, 9.692, 16.584], [-0.006, 1.797, 16.58], [1.585, 4.373, 16.579], [3.042, 7.036, 16.594], [-6.181, 7.096, 16.58], [-4.568, 9.722, 16.607], [4.6, 4.417, 16.606], [-4.587, 7.954, 15.482], [-3.047, 10.607, 15.428], [-3.064, 5.306, 15.512], [-1.51, 7.953, 15.491], [-0.003, 10.621, 15.425], [-1.54, 2.651, 15.455], [0.016, 5.281, 15.476], [1.534, 7.948, 15.426], [6.114, 5.317, 15.434], [1.545, 2.64, 15.432], [3.071, 5.288, 15.417], [-4.573, 6.194, 14.337], [-3.046, 8.824, 14.331], [-3.059, 3.544, 14.327], [-1.531, 6.181, 14.358], [-0.003, 8.836, 14.299], [4.588, 6.193, 14.303], [-0.001, 3.533, 14.315], [1.528, 6.175, 14.3], [-1.532, 11.497, 14.289], [-6.109, 8.836, 14.305], [3.077, 3.524, 14.292], [-3.054, 7.061, 12.138], [-1.542, 9.71, 12.123], [-1.535, 4.425, 12.136], [-0.014, 7.055, 12.128], [1.541, 9.728, 12.13], [0.006, 1.768, 12.124], [1.529, 4.41, 12.121], [3.059, 7.08, 12.126], [-6.102, 7.067, 12.124], [-4.578, 9.702, 12.124], [4.587, 4.424, 12.116], [-4.592, 6.186, 9.931], [-3.061, 8.837, 9.931], [-3.061, 3.535, 9.931], [-1.531, 6.186, 9.931], [0.0, 8.837, 9.931], [4.592, 6.186, 9.931], [0.0, 3.535, 9.931], [1.531, 6.186, 9.931], [-1.531, 11.488, 9.931], [-6.122, 8.837, 9.931], [3.061, 3.535, 9.931], [-4.592, 7.953, 8.8], [-3.061, 10.604, 8.8], [-3.061, 5.302, 8.8], [-1.53, 7.953, 8.8], [0.0, 10.604, 8.8], [-1.53, 2.651, 8.8], [0.0, 5.302, 8.8], [1.531, 7.953, 8.8], [0.0, 0.0, 8.8], [1.531, 2.651, 8.8], [3.061, 5.302, 8.8], [-3.061, 7.07, 7.637], [-1.53, 9.721, 7.637], [-1.53, 4.419, 7.637], [0.0, 7.07, 7.637], [1.531, 9.721, 7.637], [0.0, 1.768, 7.637], [1.531, 4.419, 7.637], [3.062, 7.07, 7.637], [-6.122, 7.07, 7.637], [-4.591, 9.721, 7.637], [4.592, 4.419, 7.637], [-4.593, 6.186, 5.5], [-3.062, 8.837, 5.5], [-3.062, 3.535, 5.5], [-1.532, 6.186, 5.5], [-0.001, 8.837, 5.5], [4.591, 6.186, 5.5], [-0.001, 3.535, 5.5], [1.53, 6.186, 5.5], [-1.532, 11.488, 5.5], [-6.123, 8.837, 5.5], [3.06, 3.535, 5.5], [-1.462, 13.781, 18.968], [1.611, 16.584, 18.908], [-3.278, 15.903, 18.941], [-0.284, 18.661, 19.021], [-5.127, 17.852, 19.055], [-2.304, 20.598, 19.103], [-7.122, 19.737, 19.097], [-4.26, 22.463, 18.954], [0.924, 14.125, 18.873], [-1.934, 11.444, 18.802], [-0.844, 16.261, 18.82], [-3.939, 13.621, 18.779], [-2.676, 18.308, 18.972], [-5.866, 15.647, 18.811], [-4.737, 20.139, 19.107], [-7.719, 17.488, 18.767], [0.083, 15.218, 20.952], [-2.978, 12.554, 20.929], [-1.796, 17.2, 20.989], [-4.865, 14.565, 20.949], [-3.716, 19.183, 21.067], [-6.789, 16.547, 20.978], [-5.684, 21.193, 21.038], [-8.72, 18.506, 20.966], [-0.5, 12.888, 21.061], [2.557, 15.557, 21.016], [-2.381, 14.88, 21.026], [0.669, 17.532, 21.028], [-4.268, 16.853, 21.06], [-1.24, 19.536, 21.082], [-6.198, 18.836, 21.103], [-3.209, 21.531, 21.082], [-1.437, 13.889, 23.075], [1.624, 16.54, 23.075], [-3.35, 15.878, 23.075], [-0.289, 18.529, 23.075], [-5.263, 17.866, 23.075], [-2.202, 20.517, 23.075], [-7.176, 19.854, 23.075], [-4.115, 22.505, 23.075], [1.051, 14.221, 23.075], [-2.011, 11.57, 23.075], [-0.863, 16.209, 23.075], [-3.924, 13.558, 23.075], [-2.776, 18.197, 23.075], [-5.837, 15.546, 23.075], [-4.689, 20.186, 23.075], [-7.75, 17.534, 23.075], [0.094, 15.215, 25.096], [-2.967, 12.564, 25.096], [-1.819, 17.203, 25.096], [-4.88, 14.552, 25.096], [-3.732, 19.191, 25.096], [-6.794, 16.54, 25.096], [-5.646, 21.18, 25.096], [-8.707, 18.529, 25.096], [-0.48, 12.895, 25.096], [2.581, 15.546, 25.096], [-2.393, 14.883, 25.096], [0.668, 17.534, 25.096], [-4.306, 16.872, 25.096], [-1.245, 19.523, 25.096], [-6.22, 18.86, 25.096], [-3.159, 21.511, 25.096]]}, "work_of_adhesion_is_capped": "The calculated work to part is larger than the metal's own work of cohesion, so the work of adhesion is the latter. The work to part is the interface's, and a margin of under about 0.1 J/m² doesn't settle which would break first.", "run_times": ["search of a film's placings with PET-MAD (152 atoms): 46 s on 16 vCPUs (AMD EPYC).", "r²SCAN+rVV10 relaxation of a slab, 5 runs (64 to 152 atoms): 52 to 391 s each on 16 vCPUs (AMD EPYC, Intel Xeon)."]}